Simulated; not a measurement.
{"formula": "La3Cu3Bi4", "space_group": "I-43d", "property": "a calculation that gave no result", "of": {"calculation": "an absorption spectrum with spin–orbit coupling", "settings": {"gap": "HSE06", "wavelength": 589, "thickness": 500}}, "method": {"name": "an absorption spectrum with spin–orbit coupling, for the crystal as relaxed in r²SCAN+rVV10", "program": "dft"}, "notes": ["The remaining notes are on the crystal's structure and ground state.", "The ground state's band edges weren't searched for again with spin–orbit coupling, so its gap with that may be too wide. The ground state's two gaps alone don't show whether spin–orbit coupling has inverted the bands.", "With spin–orbit coupling a gap in r²SCAN+rVV10 is usually too narrow, unless the bands are inverted, so it needn't be nearer the real one than the gap without."], "caution": "The crystal's structure or ground state is in some doubt; see the notes after the results.", "structure": {"cell": {"a": 10.024}, "sites": [["La", "12a", 0.375, 0, 0.25], ["Cu", "12b", 0.875, 0, 0.25], ["Bi", "16c", 0.0805, 0.0805, 0.0805]], "relaxed_in": "r²SCAN+rVV10", "starting_structure": "a calculated one from the Materials Project"}, "ground_state": {"method": "r²SCAN+rVV10", "program": "dft", "energy_above_hull_meV_per_atom": 8, "magnetic_order": "none"}, "notes_on_the_results": {"notes": ["It was stopped before it finished.", "The remaining notes are on the crystal's structure and ground state.", "In r²SCAN+rVV10, a gap as narrow as this crystal's is often half the real one, or less."]}, "run_times": {"this_calculation": ["r²SCAN single point, 2 runs (20 atoms): 20 s (3×3×3 k-mesh) and 39 s (5×5×5 k-mesh) on 4 vCPUs (AMD EPYC).", "r²SCAN single point with band energies (20 atoms, 4×4×4 k-mesh, bands at 20 k-points): 22 s on 16 vCPUs (AMD EPYC).", "r²SCAN single point with band energies (20 atoms, 4×4×4 k-mesh, bands at 9 k-points): 52 s on 4 vCPUs (AMD EPYC).", "r²SCAN+SOC single point with band energies (20 atoms, 3×3×3 k-mesh, with a search for the band edges over many further k-points): 34 s on 16 vCPUs (AMD EPYC).", "r²SCAN+SOC ground state and band symmetries (20 atoms, 4×4×4 k-mesh): 3.7 min on 16 vCPUs (AMD EPYC).", "r²SCAN+SOC single point with independent-particle optics, unfinished (20 atoms, 4×4×4 k-mesh, 16×16×16 k-mesh for the optics, 328 empty bands): 5.0 h on 32 vCPUs (Intel Xeon).", "Together these used 161 vCPU-hours."]}}